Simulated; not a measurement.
{"material": "amorphous Zr₇₃Cu₂₇", "family": "amorphous metals", "design": {"base": "Zr", "second": "Cu", "second_percent": 27, "third": null, "third_percent": 0, "fourth": null, "fourth_percent": 0}, "nominal_atomic_percent": {"Cu": 27.0, "Zr": 73.0}, "method": "One cell of this glass, which learned potentials quenched from the melt and DFT then relaxed. One cell's values scatter about the glass's. So fast a quench leaves more disorder than a real glass has, and the composition may really crystallise or unmix. VASP then calculated the cells in r²SCAN at one k-point, without spin. A cell counts as relaxed if no force is over 0.15 eV/Å. For the moduli, our DFT code relaxed the atoms of this cell further, to a tolerance of 0.01 eV/Å, in r²SCAN at one k-point, at VASP's volume and with spin treated as in VASP. Atoms moved by up to 0.47 Å, so the moduli are of a slightly different structure from the other values'. Our DFT code then relaxed the atoms again under each of six strains, at ±1%. A cell gives no moduli if an atom then moves by over 0.15 Å. One k-point is coarse for a metal, so a finer mesh could move the moduli either way. The moduli are Voigt's averages, an upper bound. Neighbours are counted within the mean of their solid-angle shells, and their means are over the atoms. The mean bond length averages each kind of bond's median. The formation energy is from the elements' crystals and molecules, whose runs had their own cutoff and k-meshes, with no correction.", "check_against_measurements": {"summary": "Against measurements on amorphous metals, this method's mean error, and its root-mean-square error in a change, were: density 3% high and 9% (31 cases); Young's modulus 9% low and 17% (58 cases, and 2 with no value). Over amorphous materials of all sorts, they were 1% high and 2% for 50 bond lengths, and 1% high and 13% for 53 coordination numbers. No formation energy or thermal conductivity was compared. Magnetisations were compared almost only for alloys rich in Fe, Co and Ni. The spins start parallel, so a dilute alloy can keep a moment here and really be no ferromagnet, as Co₄₅Y₅₅ did, with 0.12 T. Moduli for which DFT relaxed the atoms under strain, as here, weren't compared with measurements. In those that were, a learned potential proposed how the atoms shift, which relaxes them less fully, and so gives stiffer values. So this record's method is probably further below measured moduli, on average, than that comparison shows.", "properties": {"density": {"bar": "missed, with an error in a change of 9%, against a bar of 5.5% and 80% for predicting no change", "least_change_taken_as_resolved": "10%"}, "Young's modulus": {"bar": "unchecked", "least_change_taken_as_resolved": "22%"}}}, "atoms_in_the_cell": {"Cu": 26, "Zr": 71}, "density_g_per_cm3": 6.896, "youngs_modulus_gpa": 49.264, "mean_coordination": 12.268, "mean_bond_length_angstrom": 3.063, "formation_energy_ev_per_atom": 0.024, "bulk_modulus_gpa": 102.168, "shear_modulus_gpa": 17.351, "failures": [], "structure_from_the_learned_potential": {"cubic_cell_side_angstrom": 12.528, "positions_angstrom": {"Cu": [[5.077, 5.342, 11.027], [3.557, 7.576, 1.244], [2.396, 11.399, 1.959], [5.638, 5.774, 5.83], [5.332, 8.469, 2.959], [7.605, 2.549, 10.85], [12.116, 10.694, 11.316], [4.066, 3.741, 5.32], [8.674, 1.025, 0.18], [1.065, 6.448, 11.891], [7.99, 1.862, 2.556], [4.165, 10.608, 11.064], [12.399, 8.7, 7.589], [3.177, 5.428, 0.009], [3.175, 5.66, 6.593], [9.623, 9.679, 2.506], [0.756, 9.368, 5.507], [7.773, 6.218, 8.939], [0.427, 6.154, 7.826], [7.051, 10.122, 12.215], [5.393, 1.573, 3.371], [9.206, 1.829, 6.74], [12.422, 12.373, 9.446], [6.387, 4.085, 9.392], [1.708, 4.274, 4.206], [11.179, 8.832, 0.458]], "Zr": [[2.39, 7.901, 7.767], [7.257, 11.858, 1.962], [6.184, 7.941, 11.009], [11.131, 4.567, 6.274], [8.163, 7.984, 1.021], [4.634, 1.015, 6.271], [0.716, 3.858, 12.454], [11.485, 1.899, 7.995], [1.459, 2.297, 9.828], [12.473, 7.971, 10.242], [6.79, 1.305, 8.505], [4.262, 0.624, 1.29], [0.696, 6.732, 5.09], [9.397, 0.593, 9.927], [1.18, 6.529, 2.011], [12.154, 9.103, 3.052], [1.198, 1.586, 1.807], [10.494, 10.167, 9.123], [6.254, 4.015, 3.63], [8.994, 11.633, 6.981], [2.653, 8.984, 3.47], [2.153, 12.396, 11.72], [1.645, 0.702, 7.207], [4.174, 2.779, 11.322], [7.654, 9.972, 4.411], [1.44, 9.39, 0.326], [7.937, 5.386, 11.476], [5.118, 6.359, 8.457], [4.059, 0.208, 9.264], [6.461, 2.882, 0.743], [4.735, 9.954, 0.949], [9.281, 3.243, 4.495], [9.22, 8.136, 10.707], [1.684, 10.43, 9.388], [6.061, 11.102, 6.702], [7.521, 10.818, 9.67], [12.052, 11.572, 1.539], [7.671, 8.599, 7.601], [10.061, 11.936, 4.028], [10.309, 8.896, 5.675], [9.024, 3.808, 8.684], [3.773, 6.121, 3.888], [8.653, 4.863, 1.841], [4.926, 8.428, 5.794], [5.707, 5.966, 1.182], [11.99, 11.429, 6.787], [6.25, 0.177, 11.564], [6.75, 3.443, 6.547], [2.398, 5.162, 9.782], [0.932, 11.793, 4.139], [3.472, 3.686, 2.01], [12.082, 1.814, 4.936], [10.033, 3.254, 11.958], [7.334, 0.654, 4.871], [11.811, 4.658, 9.845], [9.539, 10.919, 12.348], [4.078, 3.219, 8.182], [2.756, 1.717, 4.271], [10.386, 6.934, 8.158], [1.344, 3.686, 6.935], [2.887, 10.689, 6.38], [10.931, 6.164, 0.222], [10.375, 6.773, 3.48], [11.911, 4.258, 2.927], [10.612, 1.688, 2.057], [4.725, 11.268, 3.906], [8.472, 5.957, 6.081], [3.214, 7.886, 10.904], [7.229, 6.975, 3.781], [4.731, 9.48, 8.727], [11.775, 0.89, 11.77]]}}, "structure_relaxed_by_dft": {"cubic_cell_side_angstrom": 12.509, "positions_angstrom": {"Cu": [[5.013, 5.211, 11.038], [3.572, 7.537, 1.249], [2.402, 11.38, 1.958], [5.573, 5.745, 5.853], [5.381, 8.371, 2.943], [7.618, 2.548, 10.846], [12.166, 10.71, 11.356], [4.002, 3.751, 5.522], [8.698, 0.971, 0.089], [1.047, 6.49, 11.85], [8.007, 1.818, 2.617], [4.19, 10.588, 11.074], [12.411, 8.761, 7.61], [3.125, 5.424, 0.036], [3.093, 5.714, 6.642], [9.635, 9.704, 2.453], [0.827, 9.415, 5.519], [7.743, 6.213, 8.935], [0.483, 6.186, 7.78], [7.017, 10.089, 12.072], [5.428, 1.448, 3.29], [9.113, 1.824, 6.66], [12.414, 12.411, 9.404], [6.392, 4.042, 9.394], [1.66, 4.242, 4.211], [11.21, 8.847, 0.458]], "Zr": [[2.409, 7.987, 7.765], [7.269, 11.786, 1.922], [6.053, 7.805, 11.184], [11.077, 4.609, 6.253], [7.994, 8.02, 1.081], [4.716, 1.067, 6.249], [0.689, 3.934, 12.434], [11.418, 1.878, 7.817], [1.264, 2.451, 9.839], [12.387, 8.073, 10.287], [6.817, 1.309, 8.491], [4.285, 0.56, 1.231], [0.69, 6.752, 5.101], [9.445, 0.631, 9.805], [1.146, 6.6, 2.011], [12.166, 9.146, 3.054], [1.213, 1.565, 1.754], [10.476, 10.225, 9.18], [6.123, 3.885, 3.642], [9.011, 11.579, 6.957], [2.685, 8.867, 3.536], [2.247, 12.466, 11.594], [1.702, 0.768, 7.31], [4.103, 2.696, 11.408], [7.612, 9.771, 4.273], [1.508, 9.455, 0.401], [7.876, 5.348, 11.5], [5.106, 6.282, 8.475], [4.108, 0.009, 9.042], [6.487, 2.784, 0.779], [4.769, 9.911, 0.978], [9.227, 3.379, 4.453], [9.053, 8.109, 10.667], [1.697, 10.441, 9.423], [6.028, 10.979, 6.694], [7.526, 10.878, 9.604], [11.948, 11.601, 1.628], [7.646, 8.574, 7.499], [10.013, 11.975, 4.092], [10.336, 8.958, 5.668], [9.078, 3.859, 8.675], [3.732, 6.018, 3.868], [8.735, 4.749, 1.776], [4.897, 8.352, 5.767], [5.655, 5.827, 1.211], [12.002, 11.402, 6.802], [6.167, 0.207, 11.475], [6.804, 3.54, 6.599], [2.405, 5.197, 9.753], [0.973, 11.784, 4.137], [3.428, 3.615, 1.986], [12.142, 1.874, 4.766], [10.098, 3.253, 11.806], [7.299, 0.601, 4.864], [11.765, 4.858, 9.839], [9.544, 10.839, 12.282], [4.075, 3.093, 8.319], [2.818, 1.702, 4.31], [10.408, 6.996, 8.148], [1.336, 3.707, 6.958], [2.934, 10.818, 6.41], [10.899, 6.207, 0.253], [10.347, 6.787, 3.468], [11.895, 4.289, 2.883], [10.569, 1.745, 1.97], [4.664, 11.242, 3.838], [8.449, 6.058, 6.161], [3.146, 7.885, 10.89], [7.237, 6.74, 3.744], [4.861, 9.364, 8.739], [11.755, 0.805, 11.776]]}}, "run_times": ["tight r²SCAN relaxation in our DFT code, 6 runs (97 to 103 atoms): 41 to 167 s each on 16 vCPUs (AMD EPYC, Intel Xeon).", "r²SCAN relaxations in our DFT code at a strain of each sign, 29 runs (97 to 103 atoms): 75 to 273 s each on 16 vCPUs (AMD EPYC, Intel Xeon)."]}